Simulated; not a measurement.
{"formula": "CsCeIn2Cl6", "space_group": "R3", "property": "orbital make-up of the electronic states", "method": {"name": "r²SCAN+U (U = 1 eV on Ce), with Löwdin's projections of the states", "program": "dft", "known_error": "We haven't tested it with a U on an f shell, and without a U another choice of orbitals often changes a share by 10 to 60% of itself, and typically moves a centre by 0.1 eV, or by 0.3 for an early metal's d and 0.7 for a metal's p."}, "notes": ["The DFT code projects the states on free atoms' orbitals, made orthogonal by Löwdin's method, and our own script averages over energy, so counts and shares are approximate.", "A shell's centre is the mean energy of the middle 80% of its filled states, over all its element's atoms, and its marks are the means around their 10% and 90% points. Its count includes its share of the bonds, so a formally empty shell has one too.", "Energies are from the valence-band top, and states are counted down to −12 eV, or −17 for Cs 5p, Ce 5d, In 5s, In 5p and Cl 3p. A shell may have gaps between its marks, so its centre is a mean and needn't be a level. Weight in a distant band can pull a mark far out, and the centre too.", "The U lowers the filled states of the shell that it acts on and raises the empty ones, so these figures depend on its size.", "The shares of the highest filled and the lowest empty state are means over any states that are degenerate with them. Those within 0.3 eV can differ, since a flatter band nearby can outweigh that state.", "The rest of the states lies in shells that aren't named, such as most elements' outer s, or in no orbital, as between the atoms. Most metals' empty p shells aren't projected on, so their neighbours' counts and shares take in part of that weight.", "The empty d shell of Cs isn't projected on, so the other atoms' shares take in part of that weight.", "The d shell of Ce is wide enough to take in part of the neighbours' states, so its weight in the filled states can be too high.", "These states are calculated without spin–orbit coupling, which would split Ce 4f, Cs 5p and In 5p.", "The remaining notes are on the crystal's structure and ground state.", "In our tests on UO₂, CeO₂ and CeF₃, the gap in r²SCAN+U was about 1 to 3 eV too narrow (against the measured gaps in Chen and Kaltsoyannis, J. Phys. Chem. C 126, 11426, 2022; Lukens et al., Chemical Science, 2023; and Itoh et al., Journal of Luminescence, 2009).", "r²SCAN+U can choose the wrong magnetic order, or give one to a crystal that really has none."], "caution": "The crystal's structure or ground state is in some doubt; see the notes after the results.", "values": {"filled_shells": {"Cs 5p": {"electrons_per_atom": 6.0, "centre_eV": -7.89, "lower_mark_eV": -7.9, "upper_mark_eV": -7.8}, "Ce 5d": {"electrons_per_atom": 1.5, "centre_eV": null, "lower_mark_eV": null, "upper_mark_eV": -2.6}, "Ce 4f": {"electrons_per_atom": 1.2, "centre_eV": -0.2, "lower_mark_eV": -2.3, "upper_mark_eV": 0.0}, "In 5s": {"electrons_per_atom": 1.9, "centre_eV": -2.47, "lower_mark_eV": -4.9, "upper_mark_eV": -0.7}, "In 5p": {"electrons_per_atom": 0.7, "centre_eV": null, "lower_mark_eV": null, "upper_mark_eV": -1.9}, "Cl 3p": {"electrons_per_atom": 5.5, "centre_eV": -2.95, "lower_mark_eV": -3.9, "upper_mark_eV": -2.1}}, "shares_within_0.3_eV_of_the_valence_band_top_percent": {"Ce 4f": 99}, "shares_within_0.3_eV_of_the_conduction_band_bottom_percent": {"Ce 4f": 96, "Cl 3p": 3, "the rest": 1}, "shares_of_the_highest_filled_state_percent": {"Ce 4f": 98, "Cl 3p": 1, "In 5s": 1}, "shares_of_the_lowest_empty_state_percent": {"Ce 4f": 96, "Cl 3p": 2, "the rest": 1}, "other_spins_edge_below_the_valence_band_top_eV": 0.55, "other_spins_edge_above_the_conduction_band_bottom_eV": 0.82, "top_and_bottom_have_opposite_spins": false}, "structure": {"cell": {"a": 8.114, "c": 19.482}, "sites": [["Cs", "3a", 0, 0, 0], ["Ce", "3a", 0, 0, 0.4753], ["In", "3a", 0, 0, 0.2652], ["In", "3a", 0, 0, 0.7783], ["Cl", "9b", 0.0146, 0.6152, 0.2107], ["Cl", "9b", 0.0369, 0.2728, 0.3783]], "relaxed_in": "r²SCAN+U (U = 1 eV on Ce)", "starting_structure": "a calculated one from the Alexandria database"}, "ground_state": {"method": "r²SCAN+U", "program": "dft", "energy_above_hull_meV_per_atom": 59, "magnetic_order": "ferromagnetic", "kind_of_order_is_decided_in_this_method": false}, "notes_on_the_results": {"notes": ["Part of Ce 5d lies far down, among the s bands, which pull its lower mark down to −15.1 eV, and can pull its centre too, which comes out at −4.94 eV, so neither is given as a value.", "Part of In 5p lies far down, among the s bands, which pull its lower mark down to −15.0 eV, and can pull its centre too, which comes out at −4.78 eV, so neither is given as a value.", "The highest energy at which Cs 5p holds most of the states is −7.85 eV, and the next band begins 2.75 eV above that.", "The remaining notes are on the crystal's structure and ground state.", "The magnetic order is undecided, since the lowest states are too close to rank with confidence. The spins lie 8.0 Å or more apart and hardly couple, so they would be paramagnetic at all but the lowest temperatures.", "The electrons with a U may settle in several states, and this is the lowest that a search found in this cell."]}, "run_times": {"this_property": ["r²SCAN+U single point with density of states (10 atoms, 4×4×4 k-mesh, 9×9×9 k-mesh for the density of states, spin-polarised): 2.9 min on 16 vCPUs (Intel Xeon)."]}}